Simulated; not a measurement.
{"formula": "Li3AuSe2", "space_group": "Ibam", "property": "relaxed structure and formation energy", "method": {"name": "r²SCAN", "program": "dft", "known_error": "On compounds other than oxides and halides in our tests, it missed measured formation enthalpies by 0.06 eV per atom and volumes by 1.6% on average. Its competing phases and elements may have used any of our builds. Put on one zero, their energies agreed within 0.13 meV per atom in nine of ten, but about one magnetic run in fifty ended in another state."}, "notes": ["A learned potential took the relaxation's first steps, and DFT finished it. No distortion of lower symmetry was looked for, except any that an order of spins or orbitals brings, so the crystal may be unstable against one.", "The values with spin–orbit coupling rest on a further run, with no atom moved. All the others leave it out.", "The hull is built from a list of measured and predicted phases of these elements, in the same method. Most of those were relaxed by a learned potential and then loosely by DFT, which in a few left the potential's cell as it was.", "In our tests the cohesive energies of 22 transition metals missed by 0.4 eV per atom on average, and a compound carries its elements' errors in proportion.", "A label such as Li1 counts that element's sites, in the structure's order.", "The formation energy is relative to bcc Li, fcc Au and trigonal Se.", "The gap in r²SCAN is typically 20 to 30% too narrow, by our tests.", "With spin–orbit coupling a gap in r²SCAN is usually too narrow, so it needn't be nearer the real one than the gap without."], "caution": "Some of these results are doubtful; see the notes after them.", "structure": {"cell": {"a": 6.087, "b": 11.684, "c": 6.59}, "sites": [["Li", "4a", 0, 0, 0.25], ["Li", "8g", 0, 0.2786, 0.25], ["Au", "4d", 0.5, 0, 0], ["Se", "8j", 0.2046, 0.141, 0]], "relaxed_in": "r²SCAN", "before_relaxation": {"source": "a calculated one, made by putting other elements into a structure from the Materials Project or the Crystallography Open Database and relaxing it with the learned potential PET-OMat", "space_group": "Ibam", "cell": {"a": 6.067, "b": 11.783, "c": 6.646}, "sites": [["Li", "4a", 0, 0, 0.25], ["Li", "8g", 0, 0.2798, 0.25], ["Au", "4d", 0.5, 0, 0], ["Se", "8j", 0.2024, 0.1416, 0]]}}, "values": {"formation_energy_eV_per_atom": -1.092, "energy_above_hull_meV_per_atom": 2, "cohesive_energy_eV_per_atom": 3.29, "band_gap_eV": 2.48, "gap_is_direct": false, "least_direct_gap_eV": 2.63, "density_g_per_cm3": 5.32, "volume_Å3_per_atom": 19.53, "magnetic_order": "none", "formation_energy_with_spin_orbit_eV_per_atom": -1.084, "band_gap_with_spin_orbit_eV": 2.32, "least_direct_gap_with_spin_orbit_eV": 2.39, "dimensions_of_bonding": 3, "is_polar": false, "nearest_neighbours_Å": {"Au–Se": 2.44, "Li–Se": 2.61}, "neighbours": {"Li1": "4 Se at 2.64 Å [LiSe₄ tetrahedron, angles 103 to 124°]", "Li2": "4 Se (2 at 2.61 and 2 at 2.62 Å) and 2 Au at 3.07 Å [LiSe₄, with angles of 99, 104, 107 and 138°]", "Au": "2 Se at 2.44 Å (180° apart) and 4 Li at 3.07 Å", "Se": "1 Au at 2.44 Å and 6 Li (2 at 2.61, 2 at 2.62 and 2 at 2.64 Å)"}, "shortest_distances_of_other_pairs_Å": {"Li–Li": 3.12, "Au–Au": 3.29}, "lowest_mixture_of_other_formulas": [{"formula": "Li2Se", "space_group": "Fm-3m", "share_of_atoms": 0.75, "formation_energy_eV_per_atom": -1.429, "structure_is_from": "the Materials Project"}, {"formula": "AuSe", "space_group": "C2/m", "share_of_atoms": 0.167, "formation_energy_eV_per_atom": -0.132, "structure_is_from": "the Materials Project"}, {"formula": "Au", "share_of_atoms": 0.083}], "energy_above_that_mixture_meV_per_atom": 2}, "notes_on_the_results": {"notes": ["Through its 4 Se, Li1 shares edges with 4 Li, and corners with 12 Li (Li–Se–Li 99 to 160°). Through its 4 Se, Li2 shares edges with 5 Li, and corners with 10 Li (Li–Se–Li 99 to 160°). That count leaves out Au.", "Learned potentials relaxed some other structures of this formula and put them higher, and DFT didn't calculate them, so one may still be lower. The nearest is in space group R-3c, and is estimated to lie about 35 meV per atom higher.", "The relaxed crystal is itself among the listed phases, one built by analogy with a form of Li₃AuS₂.", "No moments survive from a start with parallel spins.", "The band gap is indirect, from the zone-boundary point k = (0.5, 0.5, 0) to the zone-boundary point k = (0, 1, 0). The least direct gap lies at the zone-boundary point k = (0, 1, 0). Here k is in the reciprocal axes of the conventional cell."]}, "run_times": {"relaxation_and_ground_state": ["The learned potential PET-MAD, first guess at the structure, which DFT may not use (12 atoms): 13 s on 4 vCPUs (Intel Xeon).", "r²SCAN single point, 3 runs (12 atoms): from 6 s (32 k-points) to 15 s (180 k-points) on 4 vCPUs, summing to 34 s.", "r²SCAN relaxation (12 atoms, 48 k-points, 5 steps): 13 s on 4 vCPUs (Intel Xeon).", "r²SCAN single point with band energies, 2 runs (12 atoms, 48 k-points): 11 s (bands at 66 k-points) and 12 s (bands at 13 k-points) on 4 vCPUs (AMD EPYC).", "r²SCAN+SOC single point with band energies, 2 runs (12 atoms, 32 k-points): 5 s (bands at 9 k-points) and 8 s (with a search for the band edges over many further k-points) on 16 vCPUs (AMD EPYC).", "Together these used 9.0 vCPU-minutes."]}}